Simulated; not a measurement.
{"formula": "Cs3Bi2", "space_group": "C2/c", "property": "dielectric response", "method": {"name": "PBEsol perturbation theory, at 0 K", "program": "dft", "known_error": "In our tests of PBEsol on magnetic insulators, nearly all with a U, the electronic permittivity was typically 17% above the measured one (17 crystals, whose mean errors ran from 5 to 40%), and the static one typically 15% off, mostly too high, and at worst by about 43% (19, many measured at room temperature)."}, "notes": ["HSE06, or a U, can also open a gap in a crystal that is really a metal, and an insulator's response then doesn't apply to it."], "caution": "The crystal's structure or ground state is in some doubt; see the notes after the results.", "structure": {"cell": {"a": 10.02, "b": 10.197, "c": 10.182, "beta": 103.39}, "sites": [["Cs", "4e", 0, 0.1606, 0.25], ["Cs", "8f", 0.2155, 0.4503, 0.9889], ["Bi", "8f", 0.0963, 0.221, 0.6605]], "relaxed_in": "r²SCAN+rVV10", "starting_structure": "a measured one from the Crystallography Open Database"}, "values": {"static_permittivity": null, "electronic_permittivity": null, "ionic_permittivity": null, "refractive_index": null, "principal_refractive_indices": null, "birefringence": null, "reflectance_below_the_gap": null, "electronic_polarisability_Å3_per_formula_unit": null, "static_permittivity_tensor": null, "electronic_permittivity_tensor": null, "born_charges_e": null, "infrared_active_frequencies_cm-1": null, "permittivity_that_each_adds": null, "other_optical_frequencies_cm-1": null, "highest_polar_longitudinal_frequency_cm-1": null}, "ground_state": {"method": "r²SCAN+rVV10", "program": "dft", "energy_above_hull_meV_per_atom": 22, "magnetic_order": "ferromagnetic", "kind_of_order_is_decided_in_this_method": false}, "notes_on_the_results": {"notes": ["No permittivity is given. In r²SCAN+rVV10 the gap is under 0.3 eV, so the crystal was relaxed again in PBEsol. These results are for that crystal, and the structure that is given is the one from which it began. The new cell is 2.0% smaller. In PBEsol the crystal has no gap, so it screens a steady field completely.", "The crystal has no gap in r²SCAN+rVV10, and a separate run found one of 0.13 eV in HSE06. Spin–orbit coupling, which is left out, may narrow or close this gap. In our tests on 266 insulators with bismuth, it took 0.45 eV off the gap in the median, and up to 1.7.", "The remaining notes are on the crystal's structure and ground state.", "The magnetic order is undecided, since a rougher run with opposed spins, which are slight within the atomic spheres, ended near or below parallel spins and wasn't followed up. DFT often gives a metal weak moments that the real one lacks, so this one's may not be real.", "The moments vanish in a run with spin–orbit coupling, so the magnetic order that is given may exist only without it."]}, "run_times": {"this_property": ["PBEsol single point (10 atoms, 24 k-points, spin-polarised): 11 s on 4 vCPUs (AMD EPYC).", "PBEsol relaxation, 2 runs (10 atoms, spin-polarised): 16 s (192 k-points, 2 steps) and 19 s (72 k-points, 6 steps) on 16 vCPUs (AMD EPYC).", "PBEsol single point with band energies, 3 runs (10 atoms, 192 k-points, spin-polarised): from 20 s (bands at 30 k-points) to 39 s (bands at 168 k-points) on 16 vCPUs (AMD EPYC), summing to 85 s.", "Together these used 33 vCPU-minutes."]}}